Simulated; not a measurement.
{"material": "Ca5Cu2Cd", "space_group": "I4/mcm (140)", "method": "Plane-wave PAW DFT in our DFT code, on a perfect, fully ordered crystal, which may really be disordered, or stable only at another pressure or temperature. The main method, r²SCAN, relaxed it at 0 K within its space group, and searched its primitive cell for a lower electronic or magnetic state. Its Fermi surface is in r²SCAN, PBEsol, LAK (the meta-GGA of Lebeda, Aschebrock and Kümmel), HSE06 and r²SCAN with spin–orbit coupling, all from that structure and any moments, with no further search. Spin–orbit coupling is left out unless it's named. The interpolated bands were cut into sheets at a row of energies, for a thermal mean at 295 K, and Chambers's formula was summed over the electrons' semiclassical orbits on them, without magnetic breakdown. Except in any section on phonons, the scattering isn't calculated. Every state is assumed to have either the same mean free path λ or the same relaxation time, whose size then cancels from the weak-field Hall coefficient. In r²SCAN, PBEsol, LAK, HSE06 and r²SCAN with spin–orbit coupling the sheets are the program's coarser ones, since the run with the usual ones failed. The Hall tensors for assumed scattering in r²SCAN, PBEsol, LAK, HSE06 and r²SCAN with spin–orbit coupling, at 295 K, and any bands' parts of them, come instead from further runs, in which our own code summed the weak-field limit of Chambers's formula over the sheets' triangles, with no orbits. Those sheets were cut at the usual accuracy.", "definitions": "The Hall tensor R is that of E = (R B) × J, and is negative for electrons. Its mean is a third of its trace. The Hall density is 1/|eR|, from that mean, and counts the carriers only for a single round pocket. ρλ is the resistivity times an equal path, and its mean is that of the mean conductivity. The Hall mobility is the size of the mean R over the mean resistivity, so in an anisotropic metal it mixes directions. It's left out where the anisotropy is extreme, or puts it above the mobility for every choice of axes. The ballistic conductance is per area of the named plane. x lies along a, y in the plane of a and b, and z at right angles to both.", "tests": "Our tests, as shares of a Hall tensor's largest component (or of 0.5e-10 m³/C, if that is more), for assumed scattering: in the main method, finer meshes and sheets moved about 4,000 metals' tensors at 0 K by a median 0.3%, about one in 100 by over 10%, and the worst by 56%. Our own sum over the triangles stands in for the orbits where the usual sheets failed, where ρλ differs over tenfold between directions, or where the tensors at 0 and 295 K lie very far apart. In PBEsol, VASP with BoltzTraP2 repeated 131 cells of up to 8 atoms within a median 2.5% for equal paths and 5% for equal times, though a tenth were over about 20% off, and the worst 73%. The finer settings moved the mean transverse magnetoresistance at 100 T nm by a median 0.3% of itself and up to 20%, where it's over 0.001%. HSE06's k-mesh is twice as coarse as the others', and neither it nor the phonons' meshes were tested.", "lab_check": "Our Hall coefficients missed their lab check, which was fixed beforehand for equal paths. In 15 nonmagnetic compounds at room temperature, two of them silicides and none an aluminide, the main method's differed from the measured ones by a median 59%, with one sign wrong, and 5 of 14 elements' signs were wrong too. For equal times the compounds' differed by 57%, with no sign wrong. With the phonons' own scattering they differed by 39%, with no sign wrong, in the 14 that gave a value. Most of the measurements are of films or were read off figures, and three doubtful ones were left out. Other studies of three of our worst misses, which we looked for only afterwards, differ from those used by up to tenfold and lie nearer to ours, so these figures may overstate our errors up to twofold.", "doubts": ["Some of these results are doubtful; see the notes after them."], "with_the_phonons'_scattering": "Its phonons weren't calculated, so its stability is unchecked too.", "Hall_coefficient_at_295_K_for_assumed_scattering_1e-10_m3_C": {"r²SCAN": {"equal_mean_free_paths": {"field along a": -0.763, "field along c": 0.466, "mean": -0.353}, "equal_relaxation_times": {"field along a": -4.61, "field along c": -2.67, "mean": -3.97}}, "PBEsol": {"equal_mean_free_paths": {"field along a": -0.188, "field along c": 0.284, "mean": -0.03}, "equal_relaxation_times": {"field along a": -3.63, "field along c": -2.53, "mean": -3.26}}, "LAK": {"equal_mean_free_paths": {"field along a": -0.846, "field along c": -0.23, "mean": -0.64}, "equal_relaxation_times": {"field along a": -4.82, "field along c": -3.13, "mean": -4.25}}, "HSE06": {"equal_mean_free_paths": {"field along a": -0.853, "field along c": 0.146, "mean": -0.52}, "equal_relaxation_times": {"field along a": -5.56, "field along c": -2.9, "mean": -4.67}}, "r²SCAN with spin–orbit coupling": {"equal_mean_free_paths": {"field along a": -0.893, "field along c": -0.339, "mean": -0.708}, "equal_relaxation_times": {"field along a": -5.23, "field along c": -3.4, "mean": -4.62}}}, "its_mean_for_equal_paths": {"sign": "It's within 0.05e-10 m³/C of zero in at least one method, so its sign is unsure.", "range_across_methods_1e-10_m3_C": 0.678, "as_percent_of_their_mean_size": 150.0}, "from_that_mean": {"r²SCAN": {"sign": "as of electrons", "Hall_density_1e22_per_cm3": 17.7, "Hall_density_per_atom": 5.07, "Hall_mobility_for_each_nm_of_path_cm2_V_s": 0.168}, "LAK": {"sign": "as of electrons", "Hall_density_1e22_per_cm3": 9.75, "Hall_density_per_atom": 2.8, "Hall_mobility_for_each_nm_of_path_cm2_V_s": 0.318}, "HSE06": {"sign": "as of electrons", "Hall_density_1e22_per_cm3": 12.0, "Hall_density_per_atom": 3.44, "Hall_mobility_for_each_nm_of_path_cm2_V_s": 0.257}, "r²SCAN with spin–orbit coupling": {"sign": "as of electrons", "Hall_density_1e22_per_cm3": 8.81, "Hall_density_per_atom": 2.53, "Hall_mobility_for_each_nm_of_path_cm2_V_s": 0.331}}, "by_band_in_r²SCAN_for_equal_paths": {"about": "The bands near the Fermi level, upwards in energy, but for those with next to no part. Two that a screw axis sticks together on a face of the zone count as one.", "bands": [{"percent_of_the_conductivity": 0.0, "part_of_the_mean_Hall_coefficient_1e-10_m3_C": 0.009}, {"percent_of_the_conductivity": 10.0, "part_of_the_mean_Hall_coefficient_1e-10_m3_C": 4.55}, {"percent_of_the_conductivity": 41.6, "part_of_the_mean_Hall_coefficient_1e-10_m3_C": 1.75}, {"percent_of_the_conductivity": 40.6, "part_of_the_mean_Hall_coefficient_1e-10_m3_C": -4.27}, {"percent_of_the_conductivity": 6.2, "part_of_the_mean_Hall_coefficient_1e-10_m3_C": -1.52}, {"percent_of_the_conductivity": 1.5, "part_of_the_mean_Hall_coefficient_1e-10_m3_C": -0.824}, {"percent_of_the_conductivity": 0.0, "part_of_the_mean_Hall_coefficient_1e-10_m3_C": -0.05}]}, "magnetoresistance": {"about": "The rise of the resistivity in a field, in % and to no finer than 0.001, for equal paths. It depends only on the field times the path. A mean is over fields and currents along x, y and z. These values have no lab check.", "transverse_mean": {"r²SCAN": {"100 T nm": 6.4, "1000 T nm": 130.0}, "PBEsol": {"100 T nm": 6.0, "1000 T nm": 130.0}, "LAK": {"100 T nm": 6.8, "1000 T nm": 140.0}, "HSE06": {"100 T nm": 6.6, "1000 T nm": 130.0}, "r²SCAN with spin–orbit coupling": {"100 T nm": 6.1, "1000 T nm": 130.0}}, "longitudinal_mean": {"r²SCAN": {"100 T nm": 3.5, "1000 T nm": 51.0}, "PBEsol": {"100 T nm": 3.1, "1000 T nm": 48.0}, "LAK": {"100 T nm": 3.8, "1000 T nm": 53.0}, "HSE06": {"100 T nm": 3.7, "1000 T nm": 54.0}, "r²SCAN with spin–orbit coupling": {"100 T nm": 3.3, "1000 T nm": 50.0}}, "in_r²SCAN_at_100_T_nm": {"field along x": {"current along x": 3.3, "current along y": 6.0, "current along z": 7.1}, "field along y": {"current along x": 6.0, "current along y": 3.3, "current along z": 7.1}, "field along z": {"current along x": 6.1, "current along y": 6.1, "current along z": 3.8}}}, "Fermi_surface": {"r²SCAN": {"rho_lambda_1e-16_ohm_m2": {"along a": 19.3, "along c": 25.8, "mean": 21.0}, "mean_speed_1e5_m_s": 4.49, "ballistic_conductance_1e15_S_m2": {"(001)": 0.309, "(100)": 0.376, "(110)": 0.375, "(101)": 0.361, "(111)": 0.372}}, "PBEsol": {"rho_lambda_1e-16_ohm_m2": {"along a": 19.8, "along c": 28.2, "mean": 22.0}, "mean_speed_1e5_m_s": 4.3, "ballistic_conductance_1e15_S_m2": {"(001)": 0.281, "(100)": 0.362, "(110)": 0.36, "(101)": 0.348, "(111)": 0.358}}, "LAK": {"rho_lambda_1e-16_ohm_m2": {"along a": 18.7, "along c": 23.8, "mean": 20.1}, "mean_speed_1e5_m_s": 4.68, "ballistic_conductance_1e15_S_m2": {"(001)": 0.334, "(100)": 0.39, "(110)": 0.39, "(101)": 0.376, "(111)": 0.387}}, "HSE06": {"rho_lambda_1e-16_ohm_m2": {"along a": 18.7, "along c": 24.0, "mean": 20.2}, "mean_speed_1e5_m_s": 5.4, "ballistic_conductance_1e15_S_m2": {"(001)": 0.327, "(100)": 0.389, "(110)": 0.386, "(101)": 0.375, "(111)": 0.384}}, "r²SCAN with spin–orbit coupling": {"rho_lambda_1e-16_ohm_m2": {"along a": 19.6, "along c": 26.1, "mean": 21.4}, "mean_speed_1e5_m_s": 4.41, "ballistic_conductance_1e15_S_m2": {"(001)": 0.304, "(100)": 0.369, "(110)": 0.368, "(101)": 0.355, "(111)": 0.365}}}, "at_0_K": {"Hall_coefficient_1e-10_m3_C": {"r²SCAN": {"equal_mean_free_paths": {"field along a": 0.968, "field along c": -0.259, "mean": 0.559}, "equal_relaxation_times": {"field along a": -4.16, "field along c": -3.03, "mean": -3.78}}}, "largest_change_of_a_component_with_finer_meshes_and_sheets_in_r²SCAN": {"equal_mean_free_paths": {"1e-10_m3_C": 0.005, "percent_of_the_largest_component": 0.5}, "equal_relaxation_times": {"1e-10_m3_C": 0.004, "percent_of_the_largest_component": 0.1}}}, "copper_calculated_likewise": {"Hall_coefficient_at_295_K_1e-10_m3_C": {"with_the_phonons'_scattering": {"r²SCAN": -0.399, "PBEsol": -0.389, "RPBE": -0.477}, "equal_mean_free_paths": {"r²SCAN": -0.357, "PBEsol": -0.358, "LAK": -0.35, "HSE06": -0.375}, "equal_relaxation_times": {"r²SCAN": -0.452, "PBEsol": -0.453, "LAK": -0.444, "HSE06": -0.472}}, "transverse_magnetoresistance_at_100_T_nm_percent": {"r²SCAN": 0.027, "PBEsol": 0.027, "LAK": 0.027, "HSE06": 0.028}}, "structure_in_r²SCAN": {"conventional_cell": {"lengths_A": [7.8831, 7.8831, 14.771], "angles_deg": [90.0, 90.0, 90.0]}, "primitive_vectors_A": [[-3.9415, 3.9415, 7.3855], [3.9415, -3.9415, 7.3855], [3.9415, 3.9415, -7.3855]], "fractional_sites": [["Ca", 0.0, 0.0, 0.0], ["Ca", 0.5, 0.5, 0.0], ["Ca", 0.8093, 0.3093, 0.8397], ["Ca", 0.4695, 0.9695, 0.1603], ["Ca", 0.3093, 0.4695, 0.5], ["Ca", 0.9695, 0.8093, 0.5], ["Ca", 0.0305, 0.1907, 0.5], ["Ca", 0.6907, 0.5305, 0.5], ["Ca", 0.5305, 0.0305, 0.8397], ["Ca", 0.1907, 0.6907, 0.1603], ["Cu", 0.8896, 0.3896, 0.2792], ["Cu", 0.1104, 0.6104, 0.7208], ["Cu", 0.3896, 0.1104, 0.5], ["Cu", 0.6104, 0.8896, 0.5], ["Cd", 0.25, 0.25, 0.0], ["Cd", 0.75, 0.75, 0.0]]}, "notes_on_the_results": {"doubts": ["In HSE06 the program warned of a possible lower state, with a gap or unpaired spins, though true metals can get that warning too. None was searched for.", "For a field along at least one axis, the Hall coefficient's sign depends on the scattering.", "In r²SCAN its bands' parts of the mean Hall coefficient for equal paths nearly cancel, so unequal scattering could change even its sign.", "In r²SCAN and PBEsol the Hall tensor's terms change sharply with energy, which our row of energies may not resolve, so at 295 K it may be 10% off or more."]}, "run_times": ["r²SCAN relaxation of the crystal, with a search for lower electronic states, in our DFT code (16 atoms): 584 s on 32 vCPUs (AMD EPYC).", "r²SCAN Fermi sheets at 295 K, with their orbits in a magnetic field, in our DFT code, in which at least one calculation stopped for want of memory: 119 s on 16 vCPUs (AMD EPYC).", "r²SCAN Fermi sheets at 295 K, with their orbits in a magnetic field, in our DFT code (16 atoms): 238 s on 16 vCPUs (AMD EPYC).", "r²SCAN Fermi sheets at 0 K, with their orbits in a magnetic field, in our DFT code, 2 runs (16 atoms): 97 to 135 s each on 16 vCPUs (AMD EPYC, Intel Xeon).", "PBEsol Fermi sheets at 295 K, with their orbits in a magnetic field, in our DFT code, in which at least one calculation stopped for want of memory: 146 s on 16 vCPUs (Intel Xeon).", "PBEsol Fermi sheets at 295 K, with their orbits in a magnetic field, in our DFT code (16 atoms): 209 s on 16 vCPUs (AMD EPYC).", "LAK Fermi sheets at 295 K, with their orbits in a magnetic field, in our DFT code, in which at least one calculation stopped for want of memory, 2 runs: 116 to 199 s each on 16 vCPUs (AMD EPYC, Intel Xeon).", "LAK Fermi sheets at 295 K, with their orbits in a magnetic field, in our DFT code (16 atoms): 198 s on 32 vCPUs (Intel Xeon).", "HSE06 Fermi sheets at 295 K, with their orbits in a magnetic field, in our DFT code, in which at least one calculation stopped for want of memory, 2 runs: 204 to 353 s each on 16 vCPUs (AMD EPYC).", "HSE06 Fermi sheets at 295 K, with their orbits in a magnetic field, in our DFT code (16 atoms): 387 s on 32 vCPUs (Intel Xeon).", "r²SCAN with spin–orbit coupling Fermi sheets at 295 K, with their orbits in a magnetic field, in our DFT code, in which at least one calculation stopped for want of memory, 2 runs: 672 to 1,877 s each on 16 vCPUs (Intel Xeon).", "r²SCAN with spin–orbit coupling Fermi sheets at 295 K, with their orbits in a magnetic field, in our DFT code (16 atoms): 166 s on 32 vCPUs (AMD EPYC).", "r²SCAN Fermi sheets at 295 K, for the sum over their triangles, in our DFT code, in which at least one calculation stopped for want of memory: 102 s on 16 vCPUs (AMD EPYC).", "r²SCAN Fermi sheets at 295 K, for the sum over their triangles, in our DFT code, in which at least one calculation stopped for want of memory: 112 s on 32 vCPUs (Intel Xeon).", "r²SCAN Fermi sheets at 295 K, for the sum over their triangles, in our DFT code (16 atoms): 608 s on 32 vCPUs (AMD EPYC).", "PBEsol Fermi sheets at 295 K, for the sum over their triangles, in our DFT code, in which at least one calculation stopped for want of memory: 289 s on 16 vCPUs (Intel Xeon).", "PBEsol Fermi sheets at 295 K, for the sum over their triangles, in our DFT code (16 atoms): 679 s on 32 vCPUs (AMD EPYC).", "LAK Fermi sheets at 295 K, for the sum over their triangles, in our DFT code, in which at least one calculation stopped for want of memory: 246 s on 16 vCPUs (Intel Xeon).", "LAK Fermi sheets at 295 K, for the sum over their triangles, in our DFT code, in which at least one calculation stopped for want of memory: 265 s on 32 vCPUs (Intel Xeon).", "LAK Fermi sheets at 295 K, for the sum over their triangles, in our DFT code (16 atoms): 719 s on 32 vCPUs (AMD EPYC).", "HSE06 Fermi sheets at 295 K, for the sum over their triangles, in our DFT code, in which at least one calculation stopped for want of memory: 220 s on 16 vCPUs (AMD EPYC).", "HSE06 Fermi sheets at 295 K, for the sum over their triangles, in our DFT code (16 atoms): 1,334 s on 32 vCPUs (AMD EPYC).", "r²SCAN with spin–orbit coupling Fermi sheets at 295 K, for the sum over their triangles, in our DFT code, in which at least one calculation stopped for want of memory: 430 s on 16 vCPUs (AMD EPYC).", "r²SCAN with spin–orbit coupling Fermi sheets at 295 K, for the sum over their triangles, in our DFT code, in which at least one calculation stopped for want of memory: 816 s on 32 vCPUs (Intel Xeon).", "r²SCAN with spin–orbit coupling Fermi sheets at 295 K, for the sum over their triangles, in our DFT code (16 atoms): 2,279 s on 32 vCPUs (AMD EPYC)."]}